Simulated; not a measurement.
{"material": "amorphous Ge₁₄Sb₁₄Se₇₂", "family": "selector and phase-change alloys", "design": {"base": "Se", "second": "Ge", "second_percent": 14, "third": "Sb", "third_percent": 14, "fourth": null, "fourth_percent": 0}, "nominal_atomic_percent": {"Ge": 14.0, "Sb": 14.0, "Se": 72.0}, "method": "One cell of this glass, which learned potentials quenched from the melt and DFT then relaxed. One cell's values scatter about the glass's. The melts were cooled under a load, which was chosen to bring six trial glasses near their measured densities. So fast a quench leaves more disorder than a real glass has, and the composition may really crystallise or unmix. VASP then calculated the cells in r²SCAN+rVV10 at one k-point, without spin. A cell counts as relaxed if no force is over 0.15 eV/Å. A learned potential proposes how the ions follow a strain or a field, and directions in which it slides are pinned. That can leave one cell's modulus a fifth too high. The moduli are Voigt's averages, an upper bound. Neighbours are counted within 0.4 Å of the sum of their covalent radii but not across four-membered rings, and their means are over the atoms. The mean bond length averages each kind of bond's median. The formation energy is from the elements' crystals and molecules, whose runs had their own cutoff and k-meshes, with no correction. The electrons' responses are plain r²SCAN's. The spectrum is of independent electrons on a finer mesh, with the empty bands raised by HSE06's shift. Tauc's line is fitted where α is 100,000 to 400,000 per cm. The index is at 1550 nm, from that spectrum alone. The index leaves out the defects' absorption, below the Tauc gap or under 0.25 eV in r²SCAN. A nearly gapless cell's index can be a fifth from the others'.", "check_against_measurements": {"summary": "Against measurements on chalcogenide films and glasses, this method's mean error, and its root-mean-square error in a change, were: density 3% low and 4% (32 cases, and 1 with no value); Young's modulus 14% low and 20% (32 cases); index 7% high and 11% (18 cases); dielectric constant κ 4% high and 24% (8 cases, and 2 with no value); Tauc gap 22% low and 29% (27 cases). Over amorphous materials of all sorts, they were 1% high and 2% for 50 bond lengths, and 1% high and 13% for 53 coordination numbers. Between like materials the Tauc gap did no better than predicting no change. There were too few cases to judge dielectric constant κ. No formation energy or thermal conductivity was compared.", "properties": {"density": {"bar": "met", "least_change_taken_as_resolved": "10%"}, "Young's modulus": {"bar": "missed, with an error in a change of 20%, against a bar of 13% and 44% for predicting no change", "least_change_taken_as_resolved": "22%"}, "refractive index": {"bar": "missed, with an error in a change of 11%, against a bar of 3.5% and 22% for predicting no change", "least_change_taken_as_resolved": "13%"}, "mean bond length": {"bar": "missed, with an error in a change of 2.7% among films, against a bar of 2% and 22% for predicting no change", "least_change_taken_as_resolved": "4%"}, "mean coordination number": {"bar": "missed, with an error in a change of 13% (15% among films), against a bar of 10% and 69% for predicting no change", "least_change_taken_as_resolved": "17%"}}, "failed": {"Tauc gap, between like materials": "an error in a change of 29%, against a bar of 9% and 24% for predicting no change"}}, "atoms_in_the_cell": {"Ge": 14, "Sb": 14, "Se": 72}, "density_g_per_cm3": 4.657, "youngs_modulus_gpa": 17.726, "mean_coordination": 2.44, "mean_bond_length_angstrom": 2.469, "formation_energy_ev_per_atom": -0.134, "static_dielectric_constant": 12.095, "refractive_index": 2.779, "tauc_gap_ev": 1.643, "bulk_modulus_gpa": 14.663, "shear_modulus_gpa": 6.825, "electronic_dielectric_constant": 7.662, "hse06_gap_between_levels_at_gamma_ev": 0.965, "failures": [], "structure_from_the_learned_potential": {"cubic_cell_side_angstrom": 14.406, "positions_angstrom": {"Ge": [[9.066, 6.51, 10.979], [3.821, 0.85, 10.505], [5.059, 13.426, 5.487], [1.023, 8.745, 11.756], [7.811, 8.845, 1.468], [11.002, 5.002, 7.32], [12.581, 4.777, 2.8], [1.272, 2.164, 8.043], [12.938, 0.186, 1.27], [3.868, 3.1, 1.626], [9.897, 1.803, 0.291], [2.204, 3.066, 11.526], [6.498, 0.328, 1.035], [6.463, 13.71, 8.693]], "Sb": [[1.07, 12.131, 9.993], [7.735, 11.547, 13.135], [8.984, 12.459, 6.268], [14.209, 9.464, 7.243], [14.353, 2.179, 4.579], [11.05, 9.327, 4.068], [12.35, 12.625, 5.413], [1.602, 5.966, 3.756], [1.621, 6.125, 8.82], [9.422, 2.256, 8.491], [5.004, 7.21, 0.303], [2.37, 10.174, 3.998], [3.546, 13.885, 2.447], [12.906, 5.793, 11.614]], "Se": [[5.152, 12.142, 7.48], [11.352, 3.844, 9.34], [4.941, 6.202, 8.483], [1.652, 7.721, 6.733], [2.023, 1.647, 1.715], [10.514, 0.092, 5.832], [0.314, 3.156, 10.109], [8.637, 12.909, 8.847], [3.176, 11.47, 11.488], [8.478, 8.842, 3.755], [10.98, 10.884, 6.977], [2.305, 3.686, 6.689], [13.738, 9.825, 1.378], [14.075, 14.204, 3.346], [5.61, 9.662, 1.085], [9.307, 3.709, 1.626], [11.929, 2.733, 3.754], [6.238, 1.478, 7.674], [8.385, 6.836, 8.706], [2.134, 11.688, 1.92], [10.592, 14.331, 1.539], [13.529, 6.846, 9.371], [13.868, 13.075, 14.063], [13.162, 5.035, 6.312], [2.744, 7.908, 10.418], [7.644, 13.355, 2.757], [10.963, 7.522, 11.929], [13.87, 14.18, 10.564], [13.393, 2.244, 0.073], [5.851, 2.112, 2.501], [5.714, 13.899, 10.92], [2.414, 4.747, 13.203], [2.389, 0.855, 12.388], [1.218, 11.655, 7.489], [7.564, 3.265, 10.087], [10.944, 5.3, 1.125], [2.854, 14.012, 5.133], [7.856, 10.034, 10.952], [9.595, 13.17, 12.321], [9.218, 3.774, 6.36], [9.365, 10.164, 0.236], [11.992, 13.226, 9.644], [2.108, 10.318, 13.207], [0.318, 4.835, 1.771], [7.457, 6.548, 0.856], [11.124, 11.72, 11.219], [11.001, 11.789, 3.33], [13.916, 10.104, 10.501], [4.85, 13.57, 14.356], [5.857, 12.081, 3.6], [14.215, 10.15, 4.695], [5.375, 7.467, 12.064], [3.963, 4.954, 3.113], [12.012, 8.316, 1.746], [4.514, 3.887, 13.862], [7.875, 1.104, 13.648], [13.75, 1.224, 6.975], [6.899, 6.379, 5.482], [6.873, 0.623, 5.576], [7.639, 8.105, 12.307], [14.354, 7.26, 13.235], [5.333, 8.16, 5.445], [8.528, 4.372, 11.894], [10.416, 7.293, 7.66], [12.725, 6.485, 4.509], [11.545, 2.165, 13.016], [5.16, 5.068, 6.445], [5.195, 8.542, 7.702], [12.551, 11.208, 14.205], [4.246, 3.171, 10.3], [2.659, 0.185, 8.552], [2.105, 8.162, 2.362]]}}, "structure_relaxed_by_dft": {"cubic_cell_side_angstrom": 14.419, "positions_angstrom": {"Ge": [[9.174, 6.434, 10.929], [3.81, 0.798, 10.524], [5.114, 13.474, 5.461], [0.959, 8.83, 11.757], [7.791, 8.896, 1.375], [11.04, 4.968, 7.335], [12.621, 4.83, 2.875], [1.257, 2.138, 8.083], [12.911, 0.216, 1.293], [3.844, 3.054, 1.627], [9.877, 1.897, 0.357], [2.17, 3.03, 11.568], [6.513, 0.293, 1.02], [6.497, 13.67, 8.742]], "Sb": [[0.964, 12.158, 9.886], [7.665, 11.472, 13.036], [9.004, 12.396, 6.271], [14.18, 9.365, 7.2], [14.391, 2.169, 4.614], [11.007, 9.324, 4.002], [12.38, 12.624, 5.417], [1.69, 5.995, 3.816], [1.625, 6.109, 8.855], [9.458, 2.26, 8.656], [4.984, 7.252, 0.211], [2.414, 10.233, 4.044], [3.507, 13.89, 2.384], [12.999, 5.809, 11.731]], "Se": [[5.142, 12.182, 7.468], [11.306, 3.971, 9.456], [4.972, 6.297, 8.502], [1.748, 7.761, 6.815], [1.961, 1.653, 1.67], [10.531, 0.034, 5.883], [0.291, 3.157, 10.142], [8.65, 12.772, 8.856], [3.093, 11.544, 11.311], [8.436, 8.915, 3.664], [11.027, 10.861, 6.972], [2.342, 3.6, 6.722], [13.808, 9.831, 1.438], [14.053, 14.218, 3.368], [5.591, 9.713, 0.974], [9.316, 3.779, 1.726], [11.971, 2.775, 3.808], [6.357, 1.42, 7.725], [8.433, 6.786, 8.671], [2.119, 11.655, 1.926], [10.565, 14.409, 1.582], [13.558, 6.854, 9.464], [13.891, 13.124, 14.135], [13.235, 5.016, 6.387], [2.696, 7.888, 10.505], [7.699, 13.32, 2.679], [11.018, 7.504, 11.924], [13.835, 14.175, 10.551], [13.386, 2.284, 0.107], [5.734, 1.943, 2.587], [5.757, 13.928, 10.972], [2.421, 4.711, 13.249], [2.367, 0.805, 12.403], [0.992, 11.663, 7.372], [7.53, 3.348, 10.111], [10.954, 5.377, 1.224], [2.902, 14.051, 5.09], [7.918, 9.967, 10.843], [9.478, 13.214, 12.337], [9.28, 3.657, 6.446], [9.36, 10.159, 0.121], [11.914, 13.223, 9.672], [2.031, 10.504, 13.109], [0.341, 4.912, 1.841], [7.416, 6.586, 0.817], [11.125, 11.794, 11.364], [11.088, 11.782, 3.277], [13.852, 10.097, 10.41], [4.921, 13.532, 14.293], [5.872, 12.117, 3.585], [14.262, 10.12, 4.672], [5.425, 7.443, 11.979], [3.988, 4.907, 3.1], [12.047, 8.328, 1.709], [4.526, 3.854, 13.877], [7.831, 1.263, 13.708], [13.733, 1.241, 7.007], [6.868, 6.41, 5.439], [6.974, 0.612, 5.598], [7.691, 8.061, 12.23], [14.341, 7.403, 13.32], [5.319, 8.229, 5.413], [8.54, 4.367, 11.945], [10.402, 7.267, 7.53], [12.789, 6.507, 4.623], [11.513, 2.252, 13.082], [5.207, 5.112, 6.482], [5.312, 8.596, 7.676], [12.697, 11.167, 14.176], [4.169, 3.13, 10.281], [2.62, 0.11, 8.578], [2.256, 8.168, 2.455]]}}, "run_times": ["melt and quench on a learned NEP in LAMMPS, and an anneal on PET-MAD-S 1.6, 6 runs (100 atoms): 978 to 1,119 s each on 4 vCPUs (AMD EPYC).", "r²SCAN+rVV10 relaxation in VASP, 6 runs (100 atoms): 498 to 1,251 s each on 16 vCPUs (AMD EPYC, Intel Xeon).", "r²SCAN response to a field in VASP, 3 runs (100 atoms): 1,765 to 2,193 s each on 16 vCPUs (AMD EPYC, Intel Xeon).", "r²SCAN+rVV10 force constants in VASP, 3 runs (100 atoms): 577 to 832 s each on 16 vCPUs (Intel Xeon).", "r²SCAN+rVV10 elastic constants in VASP, 6 runs (100 atoms): 738 to 1,362 s each on 16 vCPUs (AMD EPYC, Intel Xeon).", "HSE06 levels in VASP, 4 runs (100 atoms): 181 to 377 s each on 16 vCPUs (AMD EPYC).", "r²SCAN optical spectrum in VASP, 4 runs (100 atoms): 554 to 962 s each on 16 vCPUs (AMD EPYC, Intel Xeon).", "r²SCAN response to a field in VASP, with no result: 103 s on 16 vCPUs (Intel Xeon)."]}